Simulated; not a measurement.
{"what": "The passage of one C atom through graphene with a single C vacancy whose 3 rim atoms are replaced by N.", "series": ["Non-metal atoms through graphene with a single C vacancy whose 3 rim atoms are replaced by N (the atom changes)", "C atoms through openings in graphene (the opening changes)"], "method": "Plane-wave PAW DFT in VASP 6.6.1, with Gaussian smearing of 0.05 eV, and a correction of the energy for the cell's dipole. Structures, and every value that names no other method, are from r²SCAN+rVV10 on a shifted 2×2 k-mesh, at its own lattice constant. Structures, paths and vibrations are on quicker settings (450 eV, coarser grids and softer datasets), and the values under energies are single points at 500 eV. At each minimum and top the next lower total moment was tried too. So was the next higher, if the free guest and the empty sheet have that much, if moments were opposed, or if the gap for turning a spin was under 1.2 eV. Where a low-lying state had two or more unpaired electrons on separate atoms, one start with those opposed was tried as well. The values of HSE06+D3(BJ), rev-vdW-DF2, RPBE+D3(0) are single points at those structures, from r²SCAN+rVV10's lowest spin state and any of another total within 0.4 eV, and not their own minima or saddles. D3 is added by the library dftd3, with no three-body term. Each value under energies includes the change that r²SCAN+rVV10 gave on a shifted 4×4 k-mesh. The periodic cell is neutral, with one guest, and the sheet free-standing, with no substrate or field. Spin is collinear, with no spin–orbit coupling. Energies are static, with no zero-point or thermal terms, except where they say so.", "search": "The learned potential PET-MAD-S 1.6 proposed the structures: it dropped the atom on up to ten spots of each face (or of one, where they're alike) and put it at 16 random places in the sheet, all within 2.3 Å of the defect's middle. The minima and tops given here were then relaxed in r²SCAN+rVV10, with every atom free and the cell fixed, by our own optimiser. A hop's images were roughly relaxed across it, each with a spring to its proposed place, and its saddle was then converged with no spring. A saddle's order was tested only in the guest's own vibrations. The atom was also dropped into the widest channel in r²SCAN+rVV10 itself, and straight over the potential's best landing if that lay within the sheet and no other drop had reached it. The path is the lowest over all those hops, which may be joined through copies by symmetry. Hops that looked far lower than the highest weren't climbed. No path was tried on which the atom stays behind in place of one of the sheet's, or carries one away, so a lower route may exist.", "lab_check": "This kind missed its only measured barrier: r²SCAN+rVV10 gives 4.2 eV for H through flat graphene, four times the 1.0 eV that one lab infers for it (Sun et al., arXiv:1912.09220), perhaps of another process. H's binding to graphene is within 3% of a value inferred from its lifetime on graphite, and Si's bond in graphene's vacancy within 4% of its imaged length. Six of seven observed sites or moments are right. The exception is H on h-BN, which is seen on B in a thin film, and here rests unbonded. Nothing is checked for the chalcogenides, or for a barrier at a defect.", "known_errors": "The search can miss a lower path or minimum. Two random cases that were searched again, harder and from another seed, gave the same within 1 meV, which is too few to say how often. The cell's size is still untested for atoms. The other functionals are at the main one's lattice constant, so part of their spread is strain. In graphene and h-BN, RPBE gains about 0.8 eV for each Å by which the sheet's bonds lengthen in all, which can be most of a low barrier, and rev-vdW-DF2 a third of that. ", "definitions": "A minimum counts if the guest has pulled none of the sheet's atoms from its place and lies within 3.1 Å of the defect's axis, or else only where no other was found. A landing is the lowest such one that an atom dropped from that side relaxed into, which can lie within the sheet, or any lower one on the paths at over 0.5 Å from the middle on that side, if the way from there has the same top. A barrier is the path's top over that landing, so it leaves out the energy to get away again afterwards. The binding energy is the free atom's and the empty sheet's, less that of the deepest minimum that counts, which needn't lie on the path. A height is over the sheet's middle plane, as that lies about the atom. ", "empty_sheet": {"cell": "N3C68", "lattice_constant_A": 2.456, "faces_are_alike": true, "widest_straight_channel_radius_to_the_nuclei_A": 1.49, "buckling_A": 0.38, "cell_moment_muB": {"r²SCAN+rVV10": 1.0, "HSE06+D3(BJ)": 1.0, "rev-vdW-DF2": 0.72, "RPBE+D3(0)": 0.89}, "about": "It was relaxed from the lowest form that an earlier search, in our DFT code, had found from starts near the plain cut. One whose atoms have hopped to other sites could be lower.", "largest_move_as_the_opening_relaxed_A": 0.22}, "free_atom_moment_muB": {"r²SCAN+rVV10": 2.0, "HSE06+D3(BJ)": 2.0, "rev-vdW-DF2": 2.0, "RPBE+D3(0)": 2.0}, "outcome": "From above the atom relaxes as far as it does from below, so no barrier was found on the way in. What holds it back is the depth of its minimum. In r²SCAN+rVV10 the opening holds the atom 6.4 eV more tightly than the perfect sheet's face does, so getting away costs more than passing. The guest is one of the sheet's own elements, so it can fill an empty site, or change places with one of the sheet's atoms. Only its own passage was searched, and such an exchange may be far easier, so no rate is given.", "energies": {"barrier_from_above_eV": {"r²SCAN+rVV10": 0.0}, "binding_energy_eV": {"r²SCAN+rVV10": 7.38, "HSE06+D3(BJ)": 7.46, "rev-vdW-DF2": 7.72, "RPBE+D3(0)": 7.13}, "deepest_minimum_over_an_adatom_on_the_perfect_sheet_eV": {"r²SCAN+rVV10": -6.38, "HSE06+D3(BJ)": -6.49, "rev-vdW-DF2": -6.38, "RPBE+D3(0)": -6.0}}, "agreement": {"binding_energy": "The 4 functionals span 0.59 eV (8% of r²SCAN+rVV10's value), and agree on the sign."}, "landing_from_above": {"height_A": 0.0, "nearest_neighbours_A": {"N": [1.38, 1.38, 1.38]}, "moment_in_the_guest's_paw_sphere_muB": 0.04, "guest_bader_charge_e": 1.56, "largest_move_of_a_sheet_atom_A": 0.24, "cell_moment_muB": {"r²SCAN+rVV10": 1.0, "HSE06+D3(BJ)": 1.0, "rev-vdW-DF2": 0.69, "RPBE+D3(0)": 0.85}}, "structures": {"about": "Cartesian positions in Å, from r²SCAN+rVV10, of the guest and then of 24 of the sheet's atoms about its way.", "cell": [[14.737, 0.0, 0.0], [-7.368, 12.762, 0.0], [0.0, 0.0, 14.0]], "empty": ["N 1.29 -0.75 -0.04", "C -1.17 2.14 -0.06", "N -0.01 1.50 -0.18", "C -1.22 3.56 -0.01", "C 1.27 -2.08 0.02", "C 2.48 -2.84 0.02", "C 2.44 -0.06 -0.06", "C 3.70 -0.72 -0.03", "C 1.16 2.13 -0.11", "C 2.41 1.39 -0.10", "C 0.00 4.27 -0.02", "C 1.22 3.56 -0.04", "C 3.70 -2.14 0.00", "C 3.64 2.10 -0.06", "C -3.69 -0.72 0.02", "C -3.69 -2.13 0.02", "C -2.47 -2.83 0.03", "C -2.44 -0.05 0.08", "N -1.30 -0.74 0.20", "C -3.65 2.11 0.01", "C -2.41 1.39 0.01", "C 0.00 -4.21 0.05", "C -1.26 -2.08 0.10", "C 0.00 -2.78 0.07"], "landing_from_above": ["C 0.00 0.00 0.00", "N 1.19 -0.69 0.00", "C -1.23 2.12 0.00", "N 0.00 1.38 0.00", "C -1.22 3.52 0.00", "C 1.22 -2.12 0.00", "C 2.44 -2.82 0.00", "C 2.45 0.00 0.00", "C 3.66 -0.71 0.00", "C 1.23 2.12 0.00", "C 2.44 1.41 0.00", "C 0.00 4.25 0.00", "C 1.22 3.52 0.00", "C 3.68 -2.13 0.00", "C 3.67 2.12 0.00", "C -3.66 -0.71 0.00", "C -3.68 -2.13 0.00", "C -2.44 -2.82 0.00", "C -2.45 0.00 0.00", "N -1.19 -0.69 0.00", "C -3.67 2.12 0.00", "C -2.44 1.41 0.00", "C 0.00 -4.24 0.00", "C -1.22 -2.12 0.00", "C 0.00 -2.82 0.00"]}, "run_times": ["r²SCAN+rVV10 relaxations of the perfect sheet's unit in VASP, at eight lattice constants (2 atoms): 292 s on 8 vCPUs (AMD EPYC).", "r²SCAN+rVV10 relaxation in VASP, with any trials of other spin states, 4 runs (71 to 72 atoms): 1,064 to 15,087 s each on 16 vCPUs (AMD EPYC, Intel Xeon).", "a search for resting places and paths, by the learned potential PET-MAD-S 1.6 (72 atoms): 143 s on 8 vCPUs (AMD EPYC).", "single points in VASP, with any trials of other spin states, by r²SCAN+rVV10, rev-vdW-DF2, RPBE+D3(0), 2 runs (71 to 72 atoms): 7,989 to 9,498 s each on 16 vCPUs (AMD EPYC).", "single points in VASP, with any trials of other spin states, by r²SCAN+rVV10, HSE06+D3(BJ), 2 runs (71 to 72 atoms): 2,711 to 6,807 s each on 32 vCPUs (AMD EPYC).", "single points in VASP, with any trials of other spin states, by r²SCAN+rVV10, rev-vdW-DF2, RPBE+D3(0) (1 atoms): 473 s on 8 vCPUs (AMD EPYC).", "single points in VASP, with any trials of other spin states, by r²SCAN+rVV10, HSE06+D3(BJ) (1 atoms): 333 s on 8 vCPUs (AMD EPYC).", "single points in VASP, with any trials of other spin states, by r²SCAN+rVV10 (1 atoms): 150 s on 8 vCPUs (AMD EPYC)."]}